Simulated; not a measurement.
{"formula": "Cs2CuBr3", "space_group": "C2/c", "property": "refractive index and optical absorption", "method": {"name": "r²SCAN+rVV10 by independent particles, moved to HSE06's gap, without excitons, local fields, phonons or spin–orbit coupling", "program": "dft", "known_error": "In our tests on 54 crystals with direct gaps over 1.2 eV, it missed the refractive index measured below the gap by 3% on average, while Abbe numbers were about a quarter too high, and absorption near the edge was often only half the measured."}, "notes": ["The onsets share the error of HSE06's gap. In our tests on 80 compounds of Cu or Ag, HSE06 missed the measured gap by 0.35 eV on average, and was usually too narrow.", "The remaining notes are on the crystal's structure and ground state.", "r²SCAN binds monovalent Cu in halides too weakly against divalent Cu and the metal, by 0.3 to 0.5 eV for each Cu atom in our tests against measurement. So it makes the real CuCl, CuBr and CuI unstable, and halides with less Cu too stable.", "r²SCAN+rVV10 puts Cu's and Ag's filled d levels too high, so such a compound's gap is typically 1 to 2 eV too narrow, and can close."], "values": {"refractive_index_at_long_wavelengths": 1.75, "electronic_permittivity": 3.06, "refractive_index_at_589_nm": 1.78, "refractive_index_at_589_nm_by_polarisation": {"at 17° from a": 1.73, "at 41° from c": 1.8, "along b": 1.81}, "birefringence_at_long_wavelengths": 0.064, "birefringence_at_589_nm": 0.072, "abbe_number": 33, "onset_of_direct_absorption_at_1_per_μm_eV": 4.08, "onset_above_band_gap_eV": 0.08, "onset_of_direct_absorption_at_10_per_μm_eV": 5.42, "direct_absorption_at_589_nm_per_μm": 0, "efficiency_of_an_ideal_solar_cell_0.5_μm_thick_by_direct_absorption_percent": 0.0}, "structure": {"cell": {"a": 11.336, "b": 8.662, "c": 9.633, "beta": 114.62}, "sites": [["Cs", "8f", 0.1515, 0.2034, 0.1579], ["Cu", "4e", 0, 0.5834, 0.25], ["Br", "4e", 0, 0.8567, 0.25], ["Br", "8f", 0.152, 0.4439, 0.4575]], "relaxed_in": "r²SCAN+rVV10", "starting_structure": "a calculated one from the Alexandria database"}, "ground_state": {"method": "r²SCAN+rVV10", "program": "dft", "energy_above_hull_meV_per_atom": 17, "magnetic_order": "none"}, "notes_on_the_results": {"notes": ["Every transition is moved up by 1.20 eV, which makes the least direct gap 4.00 eV, as in HSE06. That is also its band gap.", "The transition across r²SCAN+rVV10's least direct gap, at Γ, is allowed: its Kane energy 2|p|²/m is 1.12 eV, as a mean over polarisations. That is summed over the 2 transitions within about 0.03 eV of the lowest.", "Some polarisation reaches 1 per μm at 4.03 eV, and at 5.09 eV all of them do, a spread of 1.06 eV. The first polarisation lies at 53° from c and the last at 26° from a, 87° apart.", "Up to 11 eV, the mean ε₂, smoothed by 0.1 eV, has peaks of 1.6 at 5.7 eV and 5.1 at 8.8 eV."]}, "run_times": {"this_property": ["HSE06 single point with band energies (12 atoms, 30 k-points, bands at 4 k-points): 16 s on 16 vCPUs (AMD EPYC).", "r²SCAN+rVV10 single point with independent-particle optics (12 atoms, 45 k-points, 132 bands, k·p interpolation between the k-points): 73 s on 4 vCPUs (Intel Xeon).", "r²SCAN+rVV10 single point with independent-particle optics (12 atoms, 45 k-points, 1 k-point for the optics, 30 empty bands): 22 s on 4 vCPUs (AMD EPYC).", "Together these used 11 vCPU-minutes."]}}